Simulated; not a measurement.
{"formula": "Sc2MgZn5", "space_group": "Amm2", "property": "orbital make-up of the electronic states", "method": {"name": "r²SCAN, with Löwdin's projections of the states", "program": "our DFT code", "known_error": "In our tests on 61 crystals, our DFT code and VASP agreed within 0.05 eV on a centre and 1 point on a share nine times in ten, but another choice of orbitals often changes a share by 10 to 60% of itself, and typically moves a centre by 0.1 eV, or by 0.3 for an early metal's d and 0.7 for a metal's p."}, "notes": ["Our DFT code projects the states on free atoms' orbitals, made orthogonal by Löwdin's method, and our own script averages over energy, so counts and shares are approximate.", "A shell's centre is the mean energy of the middle 80% of its filled states, over all its element's atoms, and its marks are the means around their 10% and 90% points. Its count includes its share of the bonds, so a formally empty shell has one too.", "In our tests against measurement (in arXiv:1505.05245 and arXiv:2007.11150), r²SCAN put the d states of Zn and Cd 1.6 to 3.2 eV too high.", "Energies are from the Fermi level, and states are counted down to −17 eV. A shell may have gaps between its marks, so its centre is a mean and needn't be a level. Weight in a distant band can pull a mark far out, and the centre too.", "Densities of states are of both spins, and are converged to about 5%, except beside narrow peaks and in dips. Those at the Fermi level are averaged over about 0.1 eV, so beside a steep edge they take in its tail.", "The rest of the states lies in shells that aren't named, such as most elements' outer s, or in no orbital, as between the atoms. Most metals' empty p shells aren't projected on, so their neighbours' counts and shares take in part of that weight.", "The d shell of Sc is wide enough to take in part of the neighbours' states, so its weight in the filled states and at the Fermi level can be too high."], "caution": "The crystal's structure or ground state is in some doubt; see the notes after the results.", "structure": {"cell": {"a": 4.386, "b": 6.405, "c": 9.649}, "sites": [["Sc", "2a", 0, 0, 0], ["Sc", "2b", 0.5, 0, 0.2673], ["Mg", "2a", 0, 0, 0.4722], ["Zn", "2b", 0.5, 0, 0.8055], ["Zn", "4d", 0, 0.2119, 0.7314], ["Zn", "4e", 0.5, 0.2156, 0.5436]], "relaxed_in": "r²SCAN", "starting_structure": "a calculated one from the Open Quantum Materials Database"}, "values": {"filled_shells": {"Sc 3d": {"electrons_per_atom": 2.4, "centre_eV": -1.53, "lower_mark_eV": -4.8, "upper_mark_eV": -0.2}, "Zn 3d": {"electrons_per_atom": 10.0, "centre_eV": -7.4, "lower_mark_eV": -7.8, "upper_mark_eV": -7.0}}, "states_at_the_fermi_level_per_eV_per_atom": 0.46, "mean_states_per_eV_per_atom_in_ranges_from_the_fermi_level": {"−1.5 to 0 eV": 0.5, "−0.3 to 0 eV": 0.53, "0 to 0.3 eV": 0.41, "0 to 1.5 eV": 0.46}, "shares_at_the_fermi_level_percent": {"Sc 3d": 59, "Zn 3d": 1, "the rest": 39}, "states_at_the_fermi_level_per_eV_per_atom_of_its_element": {"Sc 3d": 1.08, "Zn 3d": 0.01}}, "ground_state": {"method": "r²SCAN", "program": "our DFT code", "energy_above_hull_meV_per_atom": 63, "magnetic_order": "none"}, "notes_on_the_results": {"notes": ["Within 1.5 eV of the Fermi level the density of states, per eV and atom and averaged over about 0.1 eV, is highest (0.60) at −0.90 eV. Within 1.5 eV of the Fermi level it is lowest (0.40) at +0.25 eV.", "The remaining notes are on the crystal's structure and ground state.", "The crystal's relaxation moved far from the starting structure."]}, "run_times": {"this_property": ["Our DFT code, r²SCAN single point with density of states (8 atoms, 392 k-points, 2,160-point k-mesh for the density of states): 29 s on 16 vCPUs (AMD EPYC)."]}}